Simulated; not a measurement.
{"formula": "Ti2VRh", "space_group": "P4/mmm", "property": "electric field gradients and quadrupole couplings", "method": {"name": "r²SCAN", "program": "dft", "known_error": "In our tests on 74 crystals, none a known magnet or with a U, 83 quadrupole couplings lay typically 10% from the measured ones, but small ones can be far off, and in four salts with nearly degenerate d orbitals Fe's Mössbauer splittings were mostly 1.6 to 3 times too large."}, "notes": ["The gradients are for atoms at rest. Vzz is the tensor's principal value of largest size. A coupling is the size of eQVzz/h, for the isotope's tabulated quadrupole moment Q (Stone, IAEA, INDC(NDS)-0833, 2021).", "The gradients are those of the magnetic state, whose order, uneven filling of the orbitals or slight distortion can give a site a gradient or an asymmetry that the structure's symmetry forbids. Where it makes a site's atoms differ, the largest is given. An NQR line leaves out the hyperfine field of that order, which would split it.", "The remaining notes are on the crystal's structure and ground state.", "r²SCAN can give a metal moments that are too large, or that the real one lacks, and can choose the wrong order."], "caution": "Some of these results are doubtful; see the notes after them.", "structure": {"cell": {"a": 3.076, "c": 6.338}, "sites": [["Ti", "2g", 0, 0, 0.2531], ["V", "1c", 0.5, 0.5, 0], ["Rh", "1d", 0.5, 0.5, 0.5]], "relaxed_in": "r²SCAN", "starting_structure": "a calculated one from the Alexandria database"}, "values": {"sites": {"Ti": {"Vzz_1e21_V_per_m2": 0.06, "asymmetry": 0.0, "isotope": "49Ti", "quadrupole_coupling_size_MHz": 0.344, "highest_NQR_line_MHz": 0.074}, "V": {"Vzz_1e21_V_per_m2": 4.22, "asymmetry": 0.0, "Vzz_axis": "along c", "isotope": "51V", "quadrupole_coupling_size_MHz": 5.31, "highest_NQR_line_MHz": 1.14}, "Rh": {"Vzz_1e21_V_per_m2": -5.7, "asymmetry": 0.0}}}, "ground_state": {"method": "r²SCAN", "program": "dft", "energy_above_hull_meV_per_atom": 6, "magnetic_order": "antiferromagnetic"}, "notes_on_the_results": {"notes": ["By Löwdin's projections, V's d orbitals hold 3.96 electrons, and dxy + dx²−y² − (dxz + dyz)/2 − dz² is −0.05, with z along the axis of Vzz. These counts move charge from anions to cations, so they compare only between sites with like neighbours, and to about 0.03 electron. A positive imbalance makes Vzz more positive, but uneven p orbitals, which aren't counted, often outweigh it.", "At Ti and Rh, a coarser mesh of k-points may change the gradient by up to a quarter, or by 0.04 × 10²¹ V/m² where it is small."]}, "run_times": {"this_property": ["r²SCAN single point with electric field gradients, 2 runs (8 atoms, spin-polarised): 21 s (1,536 k-points) and 36 s (3,388 k-points) on 16 vCPUs (AMD EPYC).", "r²SCAN single point (8 atoms, 720 k-points, spin-polarised): 44 s on 4 vCPUs (AMD EPYC).", "Together these used 18 vCPU-minutes."]}}